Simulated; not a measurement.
{"formula": "YAl3", "space_group": "P6_3/mmc", "property": "electron–phonon coupling and superconductivity", "method": {"name": "Harmonic phonons and their coupling to the electrons by linear response in r²SCAN, without spin–orbit coupling, and then the isotropic Eliashberg equations, with an assumed μ* of 0.13, the conventional value (arXiv:cond-mat/9604124), which we take at the phonons' root mean square energy", "program": "dft", "known_error": "In our tests on 39 superconductors it gave 0.3 to 5.5 times the measured transition temperature, and typically 1.3 times, on 20 its λ was typically 1.5 times the value inferred from experiment, and a few metals that hardly superconduct, or don't, got transitions of up to 12 K."}, "notes": ["The mesh of phonons stands for a supercell 13 Å wide. The electrons' smearing of 0.4 eV, with which the phonons were calculated, can hide a weak charge-density wave. For the sums over the Fermi surface, the phonons and their coupling were interpolated onto a much denser mesh.", "With an eighth of the points on the mesh for the Fermi surface, λ comes out within 1%. The full mesh's density of states is within 3% of the converged one. The phonons' own mesh wasn't refined. At q = (0, 0, 0.5) and q = (0.5, 0, 0.5) in the reciprocal axes of the cell that is given, where a distortion would double the primitive cell, the phonons are merely interpolated, so an instability there could be missed.", "A transition temperature of zero means that none was found down to 0.1 K."], "values": {"electron_phonon_coupling_lambda": 0.27, "lambda_by_the_element_that_moves": {"Y": 0.08, "Al": 0.19}, "three_lowest_branches_share_of_lambda_percent": 23, "most_strongly_coupled_share_of_the_zone_that_gives_half_of_lambda_percent": 43, "superconducting_temperature_K": 0.0, "superconducting_temperature_at_other_mu_star_K": {"0.10": 0, "0.16": 0}, "superconducting_temperature_anisotropic_K": 0.0, "sommerfeld_coefficient_with_phonon_enhancement_mJ_per_K2_per_mol_of_formula_units": 3.8, "states_of_both_spins_at_fermi_level_per_eV_per_atom": 0.32, "plasma_energy_eV": 4.5, "root_mean_square_fermi_speed_1e6_m_per_s": 0.68, "coupling_weighted_logarithmic_mean_phonon_energy_meV": 23, "coupling_weighted_root_mean_square_phonon_energy_meV": 28, "lambda_times_mean_square_phonon_energy_meV2": 210, "phonon_energy_below_which_half_of_lambda_lies_meV": 26, "highest_phonon_energy_meV": 41}, "structure": {"cell": {"a": 6.287, "c": 4.589}, "sites": [["Y", "2c", "1/3", "2/3", 0.25], ["Al", "6h", 0.8553, 0.7106, 0.25]], "relaxed_in": "r²SCAN", "starting_structure": "a calculated one from the Materials Project"}, "ground_state": {"method": "r²SCAN", "program": "dft", "energy_above_hull_meV_per_atom": 0, "magnetic_order": "none"}, "run_times": {"this_property": ["r²SCAN single point, 2 runs (8 atoms): 3 s (80 k-points) and 5 s (704 k-points) on 4 vCPUs (Intel Xeon 6975P-C).", "r²SCAN relaxation, 2 runs (8 atoms, 5 steps): 11 s (288 k-points) and 16 s (704 k-points) on 4 vCPUs (Intel Xeon).", "r²SCAN DFPT electron–phonon coupling with its ground state, Boltzmann resistivity and Eliashberg equations (8 atoms, 324 k-points, 12-point q-mesh, 6,144-point fine k- and q-mesh): 9.3 min on 16 vCPUs (AMD EPYC).", "Together these used 2.5 vCPU-hours."]}}